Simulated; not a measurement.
{"series": "A molecule breaks one of a surface atom's bonds (the proton's relay: none; the surface: Si₀.₅Ge₀.₅(100)-(2×1), with one H on each dimer atom; the site: 4; the bond: to *Ge (a back bond); the atom's end groups: H; the atom's bonds to the solid: 3)", "what_changes": "the etchant", "about": "These values are gathered from the members' own records, and the series may have further members that aren't given here. A pair of members is compared in the methods that have both. The methods disagree on it if two put it in opposite orders, each by more than any stated margin, and it's otherwise too close to tell if one is within that margin. Signs are counted likewise. A percentage is null where the mean size is within the margin. Agreement between methods doesn't show that they're right.", "quantities": [{"quantity": "the barrier from the lowest earlier minimum on the surface to the saddle, in eV", "methods_and_checks": [{"for": ["Cl₂", "F₂", "H₂O₂"], "about": "Plane-wave PAW DFT on slabs in VASP 6.6.1, with no zero-point terms. A learned potential proposed the structures, r²SCAN+rVV10 converged them, and any other method is a single point on those. Where 17 saddles from the same search were set against experiments, mostly for small molecules on silicon and metals, r²SCAN+rVV10's energy from the gas was off by 0.38 eV on average (70% of their mean size), and too low in 16. Against seven measured activation energies of eliminations from silanes, halodisilanes and germanes in the gas, r²SCAN+rVV10 with zero-point terms was off by 0.18 eV on average (8%), and missed our mark on the changes between like reactions (0.28 eV off, or about 100% of their mean size). On those molecules ωB97M-V (7%) and CCSD(T) (5%) met our marks. The highest step of one atom's removal didn't predict the measured activation energies of eight whole etches of Si and SiO₂, and missed our mark. Three of those, all by halogens or their atoms, had a stage for which no path to a stable product was found, and the other five were off by 0.8 eV on average (about 80%). These checks, and any counts of repeated searches, are from calculations in our DFT code, another code. The quickest 26 of 28 steps that were searched afresh in both codes had the same sort of outcome, though in one a search found only a part of the path. Their r²SCAN+rVV10 barriers and other energies differed by a mean 0.018 eV (under 2%), and by at most 0.05 eV but for two reaction energies (0.13 and 0.28 eV), whose searches probably found different products. The other 2 weren't compared. RPBE has no dispersion term, so can put a state that dispersion binds, as it does a large adsorbed molecule, far too high. The methods' agreement is therefore also counted without it."}, {"for": ["HCl", "HF", "H₂O"], "about": "Plane-wave PAW DFT on slabs in VASP 6.6.1, with no zero-point terms. A learned potential proposed the structures, r²SCAN+rVV10 converged them, and any other method is a single point on those. Where 17 saddles from the same search were set against experiments, mostly for small molecules on silicon and metals, r²SCAN+rVV10's energy from the gas was off by 0.38 eV on average (70% of their mean size), and too low in 16. Against seven measured activation energies of eliminations from silanes, halodisilanes and germanes in the gas, r²SCAN+rVV10 with zero-point terms was off by 0.18 eV on average (8%), and missed our mark on the changes between like reactions (0.28 eV off, or about 100% of their mean size). On those molecules ωB97M-V (7%) and CCSD(T) (5%) met our marks. The highest step of one atom's removal didn't predict the measured activation energies of eight whole etches of Si and SiO₂, and missed our mark. Three of those, all by halogens or their atoms, had a stage for which no path to a stable product was found, and the other five were off by 0.8 eV on average (about 80%). These checks, and any counts of repeated searches, are from calculations in our DFT code, another code. The quickest 26 of 28 steps that were searched afresh in both codes had the same sort of outcome, though in one a search found only a part of the path. Their r²SCAN+rVV10 barriers and other energies differed by a mean 0.018 eV (under 2%), and by at most 0.05 eV but for two reaction energies (0.13 and 0.28 eV), whose searches probably found different products. The other 2 weren't compared. RPBE has no dispersion term, so can put a state that dispersion binds, as it does a large adsorbed molecule, far too high. The methods' agreement is therefore also counted without it. A value “on a cluster” is a hybrid's on the slab, corrected to the named method on a cluster that is cut from it, and so isn't independent of that hybrid's."}], "members": [{"member": "Cl₂", "note": "No path was found. A search for the etchant's first reaction there has a record of its own."}, {"member": "F₂", "note": "No path was found. A search for the etchant's first reaction there has a record of its own."}, {"member": "HCl", "note": "Its own record lists a doubt.", "r²SCAN+rVV10": 1.38, "HSE06-D3(BJ)": 1.48, "rev-vdW-DF2": 1.27, "RPBE": 1.59, "ωB97M-V on a cluster": 1.57}, {"member": "HF", "note": "Its own record lists a doubt.", "r²SCAN+rVV10": 1.58, "HSE06-D3(BJ)": 1.7, "rev-vdW-DF2": 1.48, "RPBE": 1.57, "ωB97M-V on a cluster": 1.75}, {"member": "H₂O", "note": "Its own record lists a doubt.", "r²SCAN+rVV10": 1.39, "HSE06-D3(BJ)": 1.46, "rev-vdW-DF2": 1.3, "RPBE": 1.41, "ωB97M-V on a cluster": 1.52}, {"member": "H₂O₂", "note": "No path was found. A search for the etchant's first reaction there has a record of its own."}], "agreement": {"margin": 0.03, "all methods but RPBE and ωB97M-V on a cluster": {"on_each_member's_sign": {"agree": 3, "disagree": 0}, "on_each_pair's_order": {"agree": 2, "disagree": 0, "too_close_to_tell": 1}}, "all methods": {"on_each_member's_sign": {"agree": 3, "disagree": 0}, "on_each_pair's_order": {"agree": 1, "disagree": 0, "too_close_to_tell": 2}}, "HSE06-D3(BJ) against r²SCAN+rVV10": {"on_each_member's_sign": {"agree": 3, "disagree": 0}, "on_each_pair's_order": {"agree": 2, "disagree": 0, "too_close_to_tell": 1}, "mean_difference": 0.0967, "mean_absolute_difference_as_percent_of_the_mean_size": 6.7, "mean_absolute_difference_in_changes_between_members_as_percent_of_their_mean_size": 25.0}, "rev-vdW-DF2 against r²SCAN+rVV10": {"on_each_member's_sign": {"agree": 3, "disagree": 0}, "on_each_pair's_order": {"agree": 2, "disagree": 0, "too_close_to_tell": 1}, "mean_difference": -0.1, "mean_absolute_difference_as_percent_of_the_mean_size": 6.9, "mean_absolute_difference_in_changes_between_members_as_percent_of_their_mean_size": 10.0}, "RPBE against r²SCAN+rVV10": {"on_each_member's_sign": {"agree": 3, "disagree": 0}, "on_each_pair's_order": {"agree": 1, "disagree": 0, "too_close_to_tell": 2}, "mean_difference": 0.0733, "mean_absolute_difference_as_percent_of_the_mean_size": 5.5, "mean_absolute_difference_in_changes_between_members_as_percent_of_their_mean_size": 110.0}, "ωB97M-V on a cluster against r²SCAN+rVV10": {"on_each_member's_sign": {"agree": 3, "disagree": 0}, "on_each_pair's_order": {"agree": 2, "disagree": 0, "too_close_to_tell": 1}, "mean_difference": 0.163, "mean_absolute_difference_as_percent_of_the_mean_size": 11.3, "mean_absolute_difference_in_changes_between_members_as_percent_of_their_mean_size": 30.0}}}, {"quantity": "the largest rise on the whole way from the reactants to the products, any desorption included, in eV", "methods_and_checks": [{"for": ["Cl₂", "F₂", "H₂O₂"], "about": "Plane-wave PAW DFT on slabs in VASP 6.6.1, with no zero-point terms. A learned potential proposed the structures, r²SCAN+rVV10 converged them, and any other method is a single point on those. Where 17 saddles from the same search were set against experiments, mostly for small molecules on silicon and metals, r²SCAN+rVV10's energy from the gas was off by 0.38 eV on average (70% of their mean size), and too low in 16. Against seven measured activation energies of eliminations from silanes, halodisilanes and germanes in the gas, r²SCAN+rVV10 with zero-point terms was off by 0.18 eV on average (8%), and missed our mark on the changes between like reactions (0.28 eV off, or about 100% of their mean size). On those molecules ωB97M-V (7%) and CCSD(T) (5%) met our marks. The highest step of one atom's removal didn't predict the measured activation energies of eight whole etches of Si and SiO₂, and missed our mark. Three of those, all by halogens or their atoms, had a stage for which no path to a stable product was found, and the other five were off by 0.8 eV on average (about 80%). These checks, and any counts of repeated searches, are from calculations in our DFT code, another code. The quickest 26 of 28 steps that were searched afresh in both codes had the same sort of outcome, though in one a search found only a part of the path. Their r²SCAN+rVV10 barriers and other energies differed by a mean 0.018 eV (under 2%), and by at most 0.05 eV but for two reaction energies (0.13 and 0.28 eV), whose searches probably found different products. The other 2 weren't compared. RPBE has no dispersion term, so can put a state that dispersion binds, as it does a large adsorbed molecule, far too high. The methods' agreement is therefore also counted without it."}, {"for": ["HCl", "HF", "H₂O"], "about": "Plane-wave PAW DFT on slabs in VASP 6.6.1, with no zero-point terms. A learned potential proposed the structures, r²SCAN+rVV10 converged them, and any other method is a single point on those. Where 17 saddles from the same search were set against experiments, mostly for small molecules on silicon and metals, r²SCAN+rVV10's energy from the gas was off by 0.38 eV on average (70% of their mean size), and too low in 16. Against seven measured activation energies of eliminations from silanes, halodisilanes and germanes in the gas, r²SCAN+rVV10 with zero-point terms was off by 0.18 eV on average (8%), and missed our mark on the changes between like reactions (0.28 eV off, or about 100% of their mean size). On those molecules ωB97M-V (7%) and CCSD(T) (5%) met our marks. The highest step of one atom's removal didn't predict the measured activation energies of eight whole etches of Si and SiO₂, and missed our mark. Three of those, all by halogens or their atoms, had a stage for which no path to a stable product was found, and the other five were off by 0.8 eV on average (about 80%). These checks, and any counts of repeated searches, are from calculations in our DFT code, another code. The quickest 26 of 28 steps that were searched afresh in both codes had the same sort of outcome, though in one a search found only a part of the path. Their r²SCAN+rVV10 barriers and other energies differed by a mean 0.018 eV (under 2%), and by at most 0.05 eV but for two reaction energies (0.13 and 0.28 eV), whose searches probably found different products. The other 2 weren't compared. RPBE has no dispersion term, so can put a state that dispersion binds, as it does a large adsorbed molecule, far too high. The methods' agreement is therefore also counted without it. A value “on a cluster” is a hybrid's on the slab, corrected to the named method on a cluster that is cut from it, and so isn't independent of that hybrid's."}], "members": [{"member": "Cl₂", "note": "No path was found. A search for the etchant's first reaction there has a record of its own."}, {"member": "F₂", "note": "No path was found. A search for the etchant's first reaction there has a record of its own."}, {"member": "HCl", "note": "Its own record lists a doubt.", "r²SCAN+rVV10": 1.38, "HSE06-D3(BJ)": 1.48, "rev-vdW-DF2": 1.27, "RPBE": 1.73, "ωB97M-V on a cluster": 1.57}, {"member": "HF", "note": "Its own record lists a doubt.", "r²SCAN+rVV10": 1.58, "HSE06-D3(BJ)": 1.7, "rev-vdW-DF2": 1.48, "RPBE": 1.6, "ωB97M-V on a cluster": 1.75}, {"member": "H₂O", "note": "Its own record lists a doubt.", "r²SCAN+rVV10": 1.39, "HSE06-D3(BJ)": 1.46, "rev-vdW-DF2": 1.3, "RPBE": 1.53, "ωB97M-V on a cluster": 1.52}, {"member": "H₂O₂", "note": "No path was found. A search for the etchant's first reaction there has a record of its own."}], "agreement": {"margin": 0.03, "all methods but RPBE and ωB97M-V on a cluster": {"on_each_member's_sign": {"agree": 3, "disagree": 0}, "on_each_pair's_order": {"agree": 2, "disagree": 0, "too_close_to_tell": 1}}, "all methods": {"on_each_member's_sign": {"agree": 3, "disagree": 0}, "on_each_pair's_order": {"agree": 1, "disagree": 1, "too_close_to_tell": 1}}, "HSE06-D3(BJ) against r²SCAN+rVV10": {"on_each_member's_sign": {"agree": 3, "disagree": 0}, "on_each_pair's_order": {"agree": 2, "disagree": 0, "too_close_to_tell": 1}, "mean_difference": 0.0967, "mean_absolute_difference_as_percent_of_the_mean_size": 6.7, "mean_absolute_difference_in_changes_between_members_as_percent_of_their_mean_size": 25.0}, "rev-vdW-DF2 against r²SCAN+rVV10": {"on_each_member's_sign": {"agree": 3, "disagree": 0}, "on_each_pair's_order": {"agree": 2, "disagree": 0, "too_close_to_tell": 1}, "mean_difference": -0.1, "mean_absolute_difference_as_percent_of_the_mean_size": 6.9, "mean_absolute_difference_in_changes_between_members_as_percent_of_their_mean_size": 10.0}, "RPBE against r²SCAN+rVV10": {"on_each_member's_sign": {"agree": 3, "disagree": 0}, "on_each_pair's_order": {"agree": 1, "disagree": 1, "too_close_to_tell": 1}, "mean_difference": 0.17, "mean_absolute_difference_as_percent_of_the_mean_size": 11.7, "mean_absolute_difference_in_changes_between_members_as_percent_of_their_mean_size": 165.0}, "ωB97M-V on a cluster against r²SCAN+rVV10": {"on_each_member's_sign": {"agree": 3, "disagree": 0}, "on_each_pair's_order": {"agree": 2, "disagree": 0, "too_close_to_tell": 1}, "mean_difference": 0.163, "mean_absolute_difference_as_percent_of_the_mean_size": 11.3, "mean_absolute_difference_in_changes_between_members_as_percent_of_their_mean_size": 30.0}}}, {"quantity": "the saddle's energy from the gas, in eV", "methods_and_checks": [{"for": ["Cl₂", "F₂", "H₂O₂"], "about": "Plane-wave PAW DFT on slabs in VASP 6.6.1, with no zero-point terms. A learned potential proposed the structures, r²SCAN+rVV10 converged them, and any other method is a single point on those. Where 17 saddles from the same search were set against experiments, mostly for small molecules on silicon and metals, r²SCAN+rVV10's energy from the gas was off by 0.38 eV on average (70% of their mean size), and too low in 16. Against seven measured activation energies of eliminations from silanes, halodisilanes and germanes in the gas, r²SCAN+rVV10 with zero-point terms was off by 0.18 eV on average (8%), and missed our mark on the changes between like reactions (0.28 eV off, or about 100% of their mean size). On those molecules ωB97M-V (7%) and CCSD(T) (5%) met our marks. The highest step of one atom's removal didn't predict the measured activation energies of eight whole etches of Si and SiO₂, and missed our mark. Three of those, all by halogens or their atoms, had a stage for which no path to a stable product was found, and the other five were off by 0.8 eV on average (about 80%). These checks, and any counts of repeated searches, are from calculations in our DFT code, another code. The quickest 26 of 28 steps that were searched afresh in both codes had the same sort of outcome, though in one a search found only a part of the path. Their r²SCAN+rVV10 barriers and other energies differed by a mean 0.018 eV (under 2%), and by at most 0.05 eV but for two reaction energies (0.13 and 0.28 eV), whose searches probably found different products. The other 2 weren't compared. RPBE has no dispersion term, so can put a state that dispersion binds, as it does a large adsorbed molecule, far too high. The methods' agreement is therefore also counted without it."}, {"for": ["HCl", "HF", "H₂O"], "about": "Plane-wave PAW DFT on slabs in VASP 6.6.1, with no zero-point terms. A learned potential proposed the structures, r²SCAN+rVV10 converged them, and any other method is a single point on those. Where 17 saddles from the same search were set against experiments, mostly for small molecules on silicon and metals, r²SCAN+rVV10's energy from the gas was off by 0.38 eV on average (70% of their mean size), and too low in 16. Against seven measured activation energies of eliminations from silanes, halodisilanes and germanes in the gas, r²SCAN+rVV10 with zero-point terms was off by 0.18 eV on average (8%), and missed our mark on the changes between like reactions (0.28 eV off, or about 100% of their mean size). On those molecules ωB97M-V (7%) and CCSD(T) (5%) met our marks. The highest step of one atom's removal didn't predict the measured activation energies of eight whole etches of Si and SiO₂, and missed our mark. Three of those, all by halogens or their atoms, had a stage for which no path to a stable product was found, and the other five were off by 0.8 eV on average (about 80%). These checks, and any counts of repeated searches, are from calculations in our DFT code, another code. The quickest 26 of 28 steps that were searched afresh in both codes had the same sort of outcome, though in one a search found only a part of the path. Their r²SCAN+rVV10 barriers and other energies differed by a mean 0.018 eV (under 2%), and by at most 0.05 eV but for two reaction energies (0.13 and 0.28 eV), whose searches probably found different products. The other 2 weren't compared. RPBE has no dispersion term, so can put a state that dispersion binds, as it does a large adsorbed molecule, far too high. The methods' agreement is therefore also counted without it. A value “on a cluster” is a hybrid's on the slab, corrected to the named method on a cluster that is cut from it, and so isn't independent of that hybrid's."}], "members": [{"member": "Cl₂", "note": "No path was found. A search for the etchant's first reaction there has a record of its own."}, {"member": "F₂", "note": "No path was found. A search for the etchant's first reaction there has a record of its own."}, {"member": "HCl", "note": "Its own record lists a doubt.", "r²SCAN+rVV10": 1.18, "HSE06-D3(BJ)": 1.24, "rev-vdW-DF2": 1.07, "RPBE": 1.73, "ωB97M-V on a cluster": 1.36}, {"member": "HF", "note": "Its own record lists a doubt.", "r²SCAN+rVV10": 1.34, "HSE06-D3(BJ)": 1.51, "rev-vdW-DF2": 1.27, "RPBE": 1.6, "ωB97M-V on a cluster": 1.56}, {"member": "H₂O", "note": "Its own record lists a doubt.", "r²SCAN+rVV10": 1.14, "HSE06-D3(BJ)": 1.24, "rev-vdW-DF2": 1.09, "RPBE": 1.53, "ωB97M-V on a cluster": 1.28}, {"member": "H₂O₂", "note": "No path was found. A search for the etchant's first reaction there has a record of its own."}], "agreement": {"margin": 0.03, "all methods but RPBE and ωB97M-V on a cluster": {"on_each_member's_sign": {"agree": 3, "disagree": 0}, "on_each_pair's_order": {"agree": 2, "disagree": 0, "too_close_to_tell": 1}}, "all methods": {"on_each_member's_sign": {"agree": 3, "disagree": 0}, "on_each_pair's_order": {"agree": 1, "disagree": 1, "too_close_to_tell": 1}}, "HSE06-D3(BJ) against r²SCAN+rVV10": {"on_each_member's_sign": {"agree": 3, "disagree": 0}, "on_each_pair's_order": {"agree": 2, "disagree": 0, "too_close_to_tell": 1}, "mean_difference": 0.11, "mean_absolute_difference_as_percent_of_the_mean_size": 9.0, "mean_absolute_difference_in_changes_between_members_as_percent_of_their_mean_size": 55.0}, "rev-vdW-DF2 against r²SCAN+rVV10": {"on_each_member's_sign": {"agree": 3, "disagree": 0}, "on_each_pair's_order": {"agree": 2, "disagree": 0, "too_close_to_tell": 1}, "mean_difference": -0.0767, "mean_absolute_difference_as_percent_of_the_mean_size": 6.3, "mean_absolute_difference_in_changes_between_members_as_percent_of_their_mean_size": 30.0}, "RPBE against r²SCAN+rVV10": {"on_each_member's_sign": {"agree": 3, "disagree": 0}, "on_each_pair's_order": {"agree": 2, "disagree": 1}, "mean_difference": 0.4, "mean_absolute_difference_as_percent_of_the_mean_size": 32.8, "mean_absolute_difference_in_changes_between_members_as_percent_of_their_mean_size": 145.0}, "ωB97M-V on a cluster against r²SCAN+rVV10": {"on_each_member's_sign": {"agree": 3, "disagree": 0}, "on_each_pair's_order": {"agree": 3, "disagree": 0}, "mean_difference": 0.18, "mean_absolute_difference_as_percent_of_the_mean_size": 14.8, "mean_absolute_difference_in_changes_between_members_as_percent_of_their_mean_size": 40.0}}}, {"quantity": "the adsorption energy, in eV", "methods_and_checks": [{"for": ["Cl₂", "H₂O₂"], "about": "Plane-wave PAW DFT on slabs in VASP 6.6.1, with no zero-point terms. A learned potential proposed the structures, r²SCAN+rVV10 converged them, and any other method is a single point on those. Where 17 saddles from the same search were set against experiments, mostly for small molecules on silicon and metals, r²SCAN+rVV10's energy from the gas was off by 0.38 eV on average (70% of their mean size), and too low in 16. Against seven measured activation energies of eliminations from silanes, halodisilanes and germanes in the gas, r²SCAN+rVV10 with zero-point terms was off by 0.18 eV on average (8%), and missed our mark on the changes between like reactions (0.28 eV off, or about 100% of their mean size). On those molecules ωB97M-V (7%) and CCSD(T) (5%) met our marks. The highest step of one atom's removal didn't predict the measured activation energies of eight whole etches of Si and SiO₂, and missed our mark. Three of those, all by halogens or their atoms, had a stage for which no path to a stable product was found, and the other five were off by 0.8 eV on average (about 80%). These checks, and any counts of repeated searches, are from calculations in our DFT code, another code. The quickest 26 of 28 steps that were searched afresh in both codes had the same sort of outcome, though in one a search found only a part of the path. Their r²SCAN+rVV10 barriers and other energies differed by a mean 0.018 eV (under 2%), and by at most 0.05 eV but for two reaction energies (0.13 and 0.28 eV), whose searches probably found different products. The other 2 weren't compared. RPBE has no dispersion term, so can put a state that dispersion binds, as it does a large adsorbed molecule, far too high. The methods' agreement is therefore also counted without it."}, {"for": ["HCl", "HF", "H₂O"], "about": "Plane-wave PAW DFT on slabs in VASP 6.6.1, with no zero-point terms. A learned potential proposed the structures, r²SCAN+rVV10 converged them, and any other method is a single point on those. Where 17 saddles from the same search were set against experiments, mostly for small molecules on silicon and metals, r²SCAN+rVV10's energy from the gas was off by 0.38 eV on average (70% of their mean size), and too low in 16. Against seven measured activation energies of eliminations from silanes, halodisilanes and germanes in the gas, r²SCAN+rVV10 with zero-point terms was off by 0.18 eV on average (8%), and missed our mark on the changes between like reactions (0.28 eV off, or about 100% of their mean size). On those molecules ωB97M-V (7%) and CCSD(T) (5%) met our marks. The highest step of one atom's removal didn't predict the measured activation energies of eight whole etches of Si and SiO₂, and missed our mark. Three of those, all by halogens or their atoms, had a stage for which no path to a stable product was found, and the other five were off by 0.8 eV on average (about 80%). These checks, and any counts of repeated searches, are from calculations in our DFT code, another code. The quickest 26 of 28 steps that were searched afresh in both codes had the same sort of outcome, though in one a search found only a part of the path. Their r²SCAN+rVV10 barriers and other energies differed by a mean 0.018 eV (under 2%), and by at most 0.05 eV but for two reaction energies (0.13 and 0.28 eV), whose searches probably found different products. The other 2 weren't compared. RPBE has no dispersion term, so can put a state that dispersion binds, as it does a large adsorbed molecule, far too high. The methods' agreement is therefore also counted without it. A value “on a cluster” is a hybrid's on the slab, corrected to the named method on a cluster that is cut from it, and so isn't independent of that hybrid's."}], "members": [{"member": "Cl₂", "note": "Its own record lists a doubt. A search for the etchant's first reaction there has a record of its own.", "r²SCAN+rVV10": -0.3, "HSE06-D3(BJ)": -0.28, "rev-vdW-DF2": -0.35, "RPBE": 0.06}, {"member": "HCl", "note": "Its own record lists a doubt.", "r²SCAN+rVV10": -0.2, "HSE06-D3(BJ)": -0.25, "rev-vdW-DF2": -0.2, "RPBE": 0.14, "ωB97M-V on a cluster": -0.21}, {"member": "HF", "note": "Its own record lists a doubt.", "r²SCAN+rVV10": -0.24, "HSE06-D3(BJ)": -0.19, "rev-vdW-DF2": -0.21, "RPBE": 0.03, "ωB97M-V on a cluster": -0.19}, {"member": "H₂O", "note": "Its own record lists a doubt.", "r²SCAN+rVV10": -0.25, "HSE06-D3(BJ)": -0.22, "rev-vdW-DF2": -0.21, "RPBE": 0.12, "ωB97M-V on a cluster": -0.24}, {"member": "H₂O₂", "note": "Its own record lists a doubt. A search for the etchant's first reaction there has a record of its own.", "r²SCAN+rVV10": -0.32, "HSE06-D3(BJ)": -0.28, "rev-vdW-DF2": -0.29, "RPBE": 0.11}], "agreement": {"margin": 0.03, "all methods but RPBE and ωB97M-V on a cluster": {"on_each_member's_sign": {"agree": 5, "disagree": 0}, "on_each_pair's_order": {"agree": 4, "disagree": 1, "too_close_to_tell": 5}}, "all methods": {"on_each_member's_sign": {"agree": 0, "disagree": 4, "too_close_to_tell": 1}, "on_each_pair's_order": {"agree": 1, "disagree": 3, "too_close_to_tell": 6}}, "HSE06-D3(BJ) against r²SCAN+rVV10": {"on_each_member's_sign": {"agree": 5, "disagree": 0}, "on_each_pair's_order": {"agree": 4, "disagree": 1, "too_close_to_tell": 5}, "mean_difference": 0.018, "mean_absolute_difference_as_percent_of_the_mean_size": 14.5, "mean_absolute_difference_in_changes_between_members_as_percent_of_their_mean_size": 73.3}, "rev-vdW-DF2 against r²SCAN+rVV10": {"on_each_member's_sign": {"agree": 5, "disagree": 0}, "on_each_pair's_order": {"agree": 6, "disagree": 0, "too_close_to_tell": 4}, "mean_difference": 0.01, "mean_absolute_difference_as_percent_of_the_mean_size": 11.5, "mean_absolute_difference_in_changes_between_members_as_percent_of_their_mean_size": 70.0}, "RPBE against r²SCAN+rVV10": {"on_each_member's_sign": {"agree": 0, "disagree": 4, "too_close_to_tell": 1}, "on_each_pair's_order": {"agree": 3, "disagree": 1, "too_close_to_tell": 6}, "mean_difference": 0.354, "mean_absolute_difference_as_percent_of_the_mean_size": 135.1, "mean_absolute_difference_in_changes_between_members_as_percent_of_their_mean_size": 116.7}, "ωB97M-V on a cluster against r²SCAN+rVV10": {"on_each_member's_sign": {"agree": 3, "disagree": 0}, "on_each_pair's_order": {"agree": 0, "disagree": 0, "too_close_to_tell": 3}, "mean_difference": 0.0167, "mean_absolute_difference_as_percent_of_the_mean_size": 10.1, "mean_absolute_difference_in_changes_between_members_as_percent_of_their_mean_size": 120.0}}}, {"quantity": "the reaction energy, in eV"}]}